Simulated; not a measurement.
{"formula": "C24H24B2O6", "space_group": "P-1", "property": "relaxed structure and formation energy", "method": {"name": "r²SCAN+rVV10", "program": "dft", "known_error": "On molecular and organic crystals with hydrogen in our tests, none with a Hubbard U, it put 14 formation energies 0.1 eV per atom below their measured enthalpies, and made volumes 5% too small, on average. Its competing phases and elements may have used any of our builds. Put on one zero, their energies agreed within 0.13 meV per atom in nine of ten, but about one magnetic run in fifty ended in another state."}, "notes": ["The hull is built from a list of measured and predicted phases of these elements, in the same method. Most of those were relaxed by a learned potential and then loosely by DFT, which in a few left the potential's cell as it was.", "The formation energy leaves out zero-point energy, which matters with so much hydrogen.", "The cohesive energy is relative to free atoms, and not to free molecules.", "An organic compound can lie far above the hull and still keep, since its bonds change only over high barriers.", "The groups are judged by their atoms' distances, and leave out bonds to metals.", "A label such as C1 counts that element's sites, in the structure's order.", "The formation energy is relative to graphite, H₂ molecules, α-rhombohedral B and O₂ molecules.", "Our list of phases has no other structure of this formula, so none was compared.", "In a crystal of molecules, the gap in r²SCAN+rVV10 was typically 35 to 45% narrower than by G₀W₀ in our tests."], "values": {"formation_energy_eV_per_atom": -0.304, "energy_above_hull_meV_per_atom": 208, "cohesive_energy_eV_per_atom": 5.14, "band_gap_eV": 3.17, "gap_is_direct": true, "least_direct_gap_eV": 3.17, "density_g_per_cm3": 1.45, "volume_Å3_per_atom": 8.82, "magnetic_order": "none", "covalent_groups_of_non_metals_per_formula_unit": {"C24H24B2O6": 1}, "dimensions_of_bonding": 0, "is_polar": false, "nearest_neighbours_Å": {"C–H": 1.08, "C–O": 1.35, "C–C": 1.38, "B–O": 1.39}, "neighbours": {"C1, C3 and C5": "1 O at 1.35 to 1.38 Å and 2 C at 1.38 to 1.40 Å", "C2": "2 C at 1.40 and 1.41 Å and 1 B at 1.53 Å", "C4 and C12": "3 H at 1.09 Å and 1 C at 1.51 to 1.52 Å", "C6, C8, C9, C10 and C11": "1 H at 1.08 to 1.09 Å and 2 C at 1.38 to 1.41 Å (C–C–C 113 to 122°)", "C7": "1 H at 1.09 Å, 1 O at 1.45 Å and 2 C at 1.51 and 1.52 Å", "H1, H2, H3, H4, H5, H6, H7, H8, H9, H10, H11 and H12": "1 C at 1.08 to 1.09 Å", "B": "2 O at 1.39 and 1.40 Å and 1 C at 1.53 Å", "O1": "2 C at 1.35 and 1.45 Å (119° apart)", "O2 and O3": "1 C at 1.37 to 1.38 Å and 1 B at 1.39 to 1.40 Å (C–O–B 105 to 106°)"}, "lowest_mixture_of_other_formulas": [{"formula": "CH4", "space_group": "I-43m", "share_of_atoms": 0.402, "formation_energy_eV_per_atom": -0.258, "structure_is_from": "the Materials Project"}, {"formula": "C", "share_of_atoms": 0.348}, {"formula": "H3BO3", "space_group": "P3_2", "share_of_atoms": 0.25, "formation_energy_eV_per_atom": -1.633, "structure_is_from": "the Materials Project"}], "energy_above_that_mixture_meV_per_atom": 208}, "structure": {"cell": {"a": 5.811, "b": 6.019, "c": 15.267, "alpha": 81.56, "beta": 88.64, "gamma": 69.23}, "sites": [["C", "2i", 0.0053, 0.4147, 0.2927], ["C", "2i", 0.0185, 0.0797, 0.1797], ["C", "2i", 0.1194, 0.3005, 0.9639], ["C", "2i", 0.1192, 0.0881, 0.5835], ["C", "2i", 0.1335, 0.5804, 0.0503], ["C", "2i", 0.2007, 0.7358, 0.8062], ["C", "2i", 0.2043, 0.2508, 0.6302], ["C", "2i", 0.2099, 0.5683, 0.7514], ["C", "2i", 0.229, 0.2377, 0.2765], ["C", "2i", 0.2345, 0.075, 0.2207], ["C", "2i", 0.2649, 0.3751, 0.0146], ["C", "2i", 0.375, 0.3469, 0.573], ["H", "2i", -0.0108, 0.0263, 0.6231], ["H", "2i", 0.0321, 0.1835, 0.5195], ["H", "2i", 0.277, 0.9316, 0.5714], ["H", "2i", 0.2886, 0.4264, 0.5075], ["H", "2i", 0.293, 0.1544, 0.6941], ["H", "2i", 0.3709, 0.7216, 0.8382], ["H", "2i", 0.385, 0.4308, 0.7426], ["H", "2i", 0.3953, 0.2334, 0.3086], ["H", "2i", 0.4095, 0.9423, 0.2071], ["H", "2i", 0.4234, 0.4809, 0.6014], ["H", "2i", 0.4607, 0.2792, 0.0251], ["H", "2i", 0.454, 0.801, 0.4349], ["B", "2i", 0.0179, 0.8935, 0.1217], ["O", "2i", 0.0179, 0.5574, 0.3516], ["O", "2i", 0.1943, 0.104, 0.9201], ["O", "2i", 0.2218, 0.6993, 0.1039]], "relaxed_in": "r²SCAN+rVV10", "before_relaxation": {"source": "a measured one from the Crystallography Open Database", "space_group": "P-1", "cell": {"a": 5.884, "b": 6.128, "c": 15.614, "alpha": 83.34, "beta": 88.19, "gamma": 68.8}, "sites": [["C", "2i", 0.0008, 0.4144, 0.2889], ["C", "2i", 0.0155, 0.0814, 0.1768], ["C", "2i", 0.1175, 0.301, 0.9648], ["C", "2i", 0.1202, 0.0887, 0.5886], ["C", "2i", 0.13, 0.5799, 0.0492], ["C", "2i", 0.2001, 0.735, 0.8082], ["C", "2i", 0.2055, 0.2525, 0.632], ["C", "2i", 0.2104, 0.5688, 0.7535], ["C", "2i", 0.2208, 0.2374, 0.2723], ["C", "2i", 0.2275, 0.0756, 0.2172], ["C", "2i", 0.2599, 0.3746, 0.0145], ["C", "2i", 0.3683, 0.3459, 0.5738], ["H", "2i", 0.0107, 0.0361, 0.627], ["H", "2i", 0.033, 0.1714, 0.535], ["H", "2i", 0.2612, 0.9518, 0.5754], ["H", "2i", 0.285, 0.4157, 0.5184], ["H", "2i", 0.2963, 0.1676, 0.6863], ["H", "2i", 0.3454, 0.7232, 0.8364], ["H", "2i", 0.3601, 0.4449, 0.745], ["H", "2i", 0.3669, 0.2287, 0.2992], ["H", "2i", 0.3791, 0.9572, 0.2062], ["H", "2i", 0.4044, 0.4661, 0.601], ["H", "2i", 0.4298, 0.2923, 0.0237], ["H", "2i", 0.4793, 0.7836, 0.4358], ["B", "2i", 0.0159, 0.8943, 0.1194], ["O", "2i", 0.0142, 0.5589, 0.347], ["O", "2i", 0.1933, 0.1013, 0.9215], ["O", "2i", 0.2172, 0.7001, 0.1022]]}}, "measured": ["Measured at 150 K: a = 5.884 Å, b = 6.128 Å, c = 15.614 Å, α = 83.34°, β = 88.19° and γ = 68.80° (Niu et al., Crystal Growth & Design, 2006; COD 4508707). The relaxed volume is 5.3% smaller. In the measured cell, the relaxed fractional coordinates put every atom but H within 0.09 Å of its measured place, and every H within 0.25 Å. A measured place of H is often rough, above all where it was found with X-rays, which hardly see H and put it too near the atom that it is bonded to."], "notes_on_the_results": {"notes": ["DFT reaches this structure both by itself and after a learned potential has taken the relaxation's first steps. No distortion of lower symmetry was looked for, except any that an order of spins or orbitals brings, so the crystal may be unstable against one.", "Its volume ends 5% smaller than in the measured structure from which it began. The calculation leaves out thermal and zero-point expansion.", "The strongest bonds, judged by their lengths, form separate C₂₄H₂₄B₂O₆ groups, and the shortest contact between those is H–H at 2.17 Å. Between atoms other than H it is C–C at 3.32 Å.", "No moments survive from a start with parallel spins.", "The band gap is direct, at the zone-boundary point k = (0.5, 0, −0.5). The conduction bands are as low at the zone-boundary point k = (0.5, 0, 0), to within 0.01 eV. Here k is in the reciprocal axes of the conventional cell."]}, "run_times": {"relaxation_and_ground_state": ["The learned potential PET-MAD, first guess at the structure, which DFT may not use (56 atoms): 45 s on 4 vCPUs (AMD EPYC).", "r²SCAN+rVV10 single point, 2 runs (56 atoms, 24 k-points, spin-polarised): 17 to 23 s each on 16 vCPUs (Intel Xeon).", "r²SCAN+rVV10 relaxation, 5 runs (56 atoms): from 15 s (12 k-points, 9 steps) to 1.7 min (24 k-points, 13 steps) on 16 vCPUs (Intel Xeon), summing to 3.5 min.", "r²SCAN+rVV10 single point with band energies, 3 runs (56 atoms, 24 k-points): from 18 s (bands at 75 k-points) to 50 s (bands at 54 k-points) on 16 vCPUs, summing to 87 s.", "Together these used 93 vCPU-minutes."]}}